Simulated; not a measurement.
{"formula": "Y2CrFe", "space_group": "R3m", "property": "magnetic ordering temperature, exchange couplings and magnons", "method": {"name": "r²SCAN linear response, with a classical Monte Carlo", "program": "The DFT code and UppASD 6.0.2"}, "notes": ["The spins are turned slightly, with all the electrons free to relax, and the energy is mapped on E = −Σ J e·e over pairs of unit vectors, so a positive J favours parallel spins.", "The Curie–Weiss temperature is much rougher than an ordering temperature, and can have the wrong sign where couplings compete.", "A coupling's neighbours are the number of such pairs that an atom of its first site has, on average.", "An element's sites are numbered as they come in the structure.", "The remaining notes are on the crystal's structure and ground state.", "r²SCAN puts the magnetic metals Cr, Fe and Co too low in energy beside many of their compounds, so one that has been made can seem unstable, most of all where that element is among its competing phases.", "r²SCAN can give a metal moments that are too large, or that the real one lacks, and can choose the wrong order."], "caution": "Some of these results are doubtful; see the notes after them.", "values": {"neel_temperature_K": 667, "mean_field_temperature_K": 2250, "curie_weiss_temperature_K": -2560, "model_keeps_the_order": true, "magnon_bandwidth_meV": 601, "fastest_magnon_speed_km_per_s": 28, "mean_spins_with_what_they_induce_μB": {"Cr": 2.63, "Fe": 1.73}, "chief_couplings": [{"pair": "Cr–Fe", "distance_Å": 2.29, "neighbours": 3, "spins": "opposed", "J_meV": -225.4}, {"pair": "Cr–Fe", "distance_Å": 4.56, "neighbours": 3, "spins": "opposed", "J_meV": 6.2}, {"pair": "Cr–Fe", "distance_Å": 6.02, "neighbours": 6, "spins": "opposed", "J_meV": -4.3}, {"pair": "Cr–Cr", "distance_Å": 3.94, "neighbours": 6, "spins": "parallel", "J_meV": -13.0}, {"pair": "Cr–Cr", "distance_Å": 7.59, "neighbours": 6, "spins": "opposed", "J_meV": 6.9}, {"pair": "Fe–Fe", "distance_Å": 3.94, "neighbours": 6, "spins": "parallel", "J_meV": -19.3}]}, "structure": {"cell": {"a": 3.938, "c": 21.709}, "sites": [["Y", "3a", 0, 0, 0], ["Y", "3a", 0, 0, 0.1954], ["Cr", "3a", 0, 0, 0.4269], ["Fe", "3a", 0, 0, 0.7733]], "relaxed_in": "r²SCAN", "starting_structure": "a calculated one from the Alexandria database"}, "ground_state": {"method": "r²SCAN", "program": "dft", "energy_above_hull_meV_per_atom": 227, "magnetic_order": "antiferromagnetic", "kind_of_order_is_decided_in_this_method": false}, "notes_on_the_results": {"notes": ["In this calculation it is a metal. The moments on Y1 (0.24 μB) and Y2 (0.32 μB) count as induced, and not as spins. Induced moments are by Hirshfeld's partitioning.", "All of one atom's couplings add up to: Cr +568, Fe +593 meV. In such a sum each counts as positive where it favours this order. The model fades them out between 12 and 24 Å, and each sum is of the faded ones, though the chief couplings are given whole. In the model, parallel spins lie 655 meV per spin above this order, with the structure held.", "This order isn't quite stable in the model, but cooling it in UppASD finds nothing that is lower by a thousandth of its energy.", "In one direction its order has next to no stiffness, since its layers or chains are hardly coupled or since couplings cancel, and a lone layer or chain of such spins never quite orders. So the Monte Carlo's figure is only an estimate: the temperature at which the order spreads across the finite sample that was simulated, or across one of its layers. Whether and where the real crystal orders would depend on its anisotropy and on quantum fluctuations, which are left out.", "The magnons are from linear spin-wave theory without anisotropy. The long waves' speed in the slowest direction couldn't be settled. The higher magnons would be broadened by the electrons' spin flips.", "The response is on a k-mesh of 675 points, with a smearing of 0.1 eV.", "A metal's distant couplings converge slowly. In our test on 142 metals of up to 16 atoms, by the force theorem, a k-mesh 1.5 times as fine, with the couplings faded out by 36 Å, changed the mean-field temperature by a median 1%. It changed those stiffnesses and magnon speeds that we would give as values by a median 3%, and one in ten by over 14%, and it reversed the order's stability against small turns in 9 of the metals.", "The remaining notes are on the crystal's structure and ground state.", "The magnetic order is undecided, since the lowest states are too close to rank with confidence."]}, "run_times": {"this_property": ["r²SCAN single point (8 atoms, 100 k-points, spin-polarised, light settings): 9 s on 4 vCPUs (Intel Xeon).", "r²SCAN single point with exchange couplings (8 atoms, 675 k-points, spin-polarised): 29 min on 16 vCPUs (Intel Xeon).", "UppASD, classical Heisenberg Monte Carlo temperature scan with the model's ground state and spin waves (4 spins and 2,372 couplings per cell, supercells of some thousands of spins): 12 min on 4 vCPUs (AMD EPYC).", "Together these used 8.6 vCPU-hours."]}}